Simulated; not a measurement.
{"material": "Fm-3m CoSi₂(111) on P6₃/mcm Zr₅Si₃(10-10)", "family": "joints between two conductors", "design": {"substrate": "Zr5Si3", "film": "CoSi2", "fit": 1}, "method": "One abrupt interface between two stoichiometric slabs in vacuum, at 0 K, with the film strained to the substrate. Indices are on the axes of each space group's standard setting. Each crystal was relaxed beforehand in r²SCAN+rVV10 in VASP. The learned potential PET-MAD ranked its faces and endings, and with D3 chose the arrangement, and but for magnetic metals and some other magnets set the film's thinning and inner displacements and each slab's far face, which DFT holds as they are. r²SCAN+rVV10 in our DFT code (PAW, 480 eV, dipole correction) relaxed up to 6 Å on each side of the interface, and the same atoms of each slab alone, for up to three pairs of endings. The values are those of the pair with the highest work of separation less the cost of its two cuts, which is the potential's less what the bare slabs gain in DFT.", "check_against_measurements": {"summary": "The works were compared with published values for 30 pairs. The 6 pairs of solid elements, whose values rest on estimated surface energies, were 0.27 J/m² off (root mean square), but the 24 of a metal on a carbide, nitride or boride, mostly measured as liquid drops and then raised by 28% (the median by which the solid metals' calculated surface energies exceed their liquids' measured surface tensions), were 1.3 J/m² too high on average, and their differences hardly beat predicting none (1.15 against 1.26 J/m²). The work functions of 41 faces, nearly all of elements, were 0.31 eV off, and 0.11 eV too low on average. Works between other compounds, and the distance, are unchecked. About a fifth of the library was added after this comparison: most of its magnets, ordered alloys and semimetals, every crystal of over 24 atoms, and those with Pr, Nd or a noble gas.", "properties": {"work of separation": {"bar": "missed, with an error in a change of 1.18 J/m², against a bar of 0.45 and 1.44 for predicting no change", "least_change_taken_as_resolved": "1.45 J/m²"}, "contact potential": {"bar": "missed, with an error in a change of 0.41 eV, against a bar of 0.30 and 0.82 for predicting no change", "least_change_taken_as_resolved": "0.45 eV"}}}, "warnings": ["Nothing tests how far the two crystals would react in time, or whether this interface could be grown. Other faces, endings or oxygen contents can give very different values."], "substrate": {"formula": "Zr5Si3", "space_group": "P6_3/mcm", "lattice_lengths_A": [7.985, 7.985, 5.552], "face": "(10-10)", "cells_in_the_ending": 1, "outer_planes_before_relaxing": "Zr₂, Zr₂ at 0.5 Å, Si₂ at 0.9 Å, Si₂ at 2.5 Å", "on_the_relaxed_bare_face": "each element's outermost atom lies at a depth of 0.0 Å for Zr and 0.6 Å for Si", "bare_work_function_eV": 3.63}, "film": {"formula": "CoSi2", "space_group": "Fm-3m", "lattice_lengths_A": [5.308, 5.308, 5.308], "face": "(111)", "cells_in_the_ending": 1, "outer_planes_before_relaxing": "Si, Co at 0.8 Å, Si at 1.5 Å", "on_the_relaxed_bare_face": "each element's outermost atom lies at a depth of 0.0 Å for Si and 0.7 Å for Co", "note": "The lattice lengths are the unstrained crystal's, and the bare levels the strained film's.", "bare_work_function_eV": 5.23}, "fit": "11 cells of CoSi₂(111) on 3 of Zr₅Si₃(10-10), with [2-31] along [1-213], in 133.0 Å² and 228 atoms; the film is strained by +2.0% and −2.8% in the plane and +0.7% along its normal", "values": {"work_of_separation_J_per_m2": 3.81, "shortest_distance_across_A": 2.54, "contact_potential_eV": 1.6}, "standard_errors": {}, "definitions": {"work_of_separation_J_per_m2": "The energy to part the interface into two relaxed slabs, with the film still strained.", "shortest_distance_across_A": "The shortest distance between an atom of the substrate and one of the film.", "contact_potential_eV": "The film's work function less the substrate's, on the bare faces that join."}, "search": ["the learned potential PET-MAD, with D3's dispersion, relaxed 30 placings of 3 pairs of endings, and has a work of separation of 3.81 J/m² for this one", "Zr₅Si₃ ends, before relaxing and in one cell of its face, in Zr₂, Zr₂ at 0.5 Å, Si₂ at 0.9 Å, Si₂ at 2.5 Å", "CoSi₂ ends, before relaxing and in one cell of its face, in Si, Co at 0.8 Å, Si at 1.5 Å"], "other_endings": ["in the same DFT with Zr₅Si₃ ending in Si₂, Zr₂ at 0.4 Å, Zr₂ at 0.9 Å, Zr₂Si₂ at 2.7 Å, which ranks 0.80 J/m² behind: contact potential +0.81 eV and work of separation 2.98 J/m², with a bare work function of 4.43 eV for Zr₅Si₃ and Si–Si nearest across (its joined cell's furthest atom, of Co, moved 0.47 Å)", "in the same DFT with Zr₅Si₃ ending in Zr₂Si₂, Zr₂ at 1.8 Å, Zr₂ at 2.3 Å, Si₂ at 2.7 Å, which ranks 0.83 J/m² behind: contact potential +1.51 eV and work of separation 3.00 J/m², with a bare work function of 3.72 eV for Zr₅Si₃ and Co–Si nearest across (its joined cell's furthest atom, of Zr, moved 0.66 Å)"], "bonding": "shortest distance across 2.54 Å (Si–Si, the film's atom first); contacts within 1.17 times their covalent radii and 0.7 Å of both atoms' shortest: Si–Si 0.8 per nm² at 2.54 Å, Si–Zr 24.1 per nm² at 2.57–3.29 Å, Co–Zr 15.0 per nm² at 2.67–3.45 Å", "structure": {"cell_A": [[5.552, 7.985, 0.0], [-11.104, 7.985, 0.0], [0.0, 0.0, 38.4]], "symbols": "Zr Zr Si Si Zr Zr Zr Zr Si Si Si Si Zr Zr Zr Zr Zr Zr Si Si Zr Zr Zr Zr Si Si Si Si Zr Zr Zr Zr Zr Zr Si Si Zr Zr Zr Zr Si Si Si Si Zr Zr Zr Zr Zr Zr Si Si Zr Zr Zr Zr Si Si Si Si Zr Zr Zr Zr Zr Zr Si Si Zr Zr Zr Zr Si Si Si Si Zr Zr Zr Zr Zr Zr Si Si Zr Zr Zr Zr Si Si Si Si Zr Zr Zr Zr Si Co Si Si Co Si Si Co Si Si Co Si Si Co Si Si Co Si Si Co Si Si Co Si Si Co Si Si Co Si Si Co Si Si Co Si Si Co Si Si Co Si Si Co Si Si Co Si Si Co Si Si Co Si Si Co Si Si Co Si Si Co Si Si Co Si Si Co Si Si Co Si Si Co Si Si Co Si Si Co Si Si Co Si Si Co Si Si Co Si Si Co Si Si Co Si Si Co Si Si Co Si Si Co Si Si Co Si Si Co Si Si Co Si Si Co Si Si Co Si Si Co Si Si Co Si Si Co Si Si Co Si", "substrate_atoms": 96, "positions_from_the_learned_potential_A": [[-6.94, 6.16, 7.1], [-4.17, 9.81, 7.1], [-1.39, 8.89, 7.1], [-9.72, 7.08, 7.1], [-1.39, 10.97, 8.75], [-4.16, 12.99, 8.75], [-5.55, 7.99, 9.37], [-2.78, 7.99, 9.37], [-4.16, 10.42, 9.69], [-6.94, 5.55, 9.69], [-1.39, 9.55, 11.25], [-4.16, 14.4, 11.25], [-5.55, 11.98, 11.62], [-2.78, 11.98, 11.62], [-4.16, 9.0, 12.18], [-6.94, 6.97, 12.18], [-1.39, 10.01, 13.93], [-4.16, 13.94, 13.93], [-1.39, 12.86, 13.93], [-4.16, 11.09, 13.93], [-6.95, 6.99, 15.65], [-4.17, 9.01, 15.63], [-5.58, 11.99, 16.24], [-2.78, 11.93, 16.29], [-4.14, 14.4, 16.69], [-1.19, 9.62, 16.67], [-7.03, 5.63, 18.07], [-4.35, 10.46, 18.15], [5.51, 7.94, 18.75], [-8.3, 8.03, 18.63], [-4.38, 13.01, 19.16], [-1.23, 11.18, 19.16], [4.16, 6.16, 7.1], [-9.72, 9.81, 7.1], [-6.94, 8.89, 7.1], [1.38, 7.08, 7.1], [-6.94, 10.97, 8.75], [1.39, 5.0, 8.75], [-11.1, 7.99, 9.37], [-8.33, 7.99, 9.37], [1.39, 2.44, 9.69], [-6.94, 13.53, 9.69], [-6.94, 9.55, 11.25], [1.39, 6.42, 11.25], [0.0, 3.99, 11.62], [2.78, 3.99, 11.62], [-9.72, 9.0, 12.18], [4.16, 6.97, 12.18], [-6.94, 10.01, 13.93], [1.39, 5.96, 13.93], [-6.94, 12.86, 13.93], [1.39, 3.11, 13.93], [4.15, 6.95, 15.68], [-9.74, 8.93, 15.61], [-0.0, 3.97, 16.14], [-8.35, 11.95, 16.18], [1.33, 6.45, 16.6], [-6.92, 9.52, 16.63], [-7.05, 13.51, 18.1], [1.33, 2.34, 17.96], [-0.13, 7.95, 18.91], [2.64, 7.95, 18.56], [1.34, 4.88, 18.86], [-7.16, 10.88, 19.08], [-1.39, 6.16, 7.1], [1.39, 9.81, 7.1], [4.17, 8.89, 7.1], [-4.17, 7.08, 7.1], [-1.39, 2.98, 8.75], [-4.16, 5.0, 8.75], [0.0, 7.99, 9.37], [2.78, 7.99, 9.37], [1.39, 10.42, 9.69], [-1.39, 5.55, 9.69], [-1.39, 1.56, 11.25], [-4.16, 6.42, 11.25], [-5.55, 3.99, 11.62], [-2.78, 3.99, 11.62], [1.39, 9.0, 12.18], [-1.39, 6.97, 12.18], [-1.39, 2.03, 13.93], [-4.16, 5.96, 13.93], [-1.39, 4.88, 13.93], [-4.16, 3.11, 13.93], [-1.36, 7.04, 15.62], [1.41, 9.0, 15.68], [-5.51, 4.07, 16.26], [-2.75, 3.98, 16.2], [-4.09, 6.46, 16.58], [-1.38, 1.47, 16.6], [-1.31, 5.58, 17.97], [1.37, 10.43, 18.14], [-5.48, 7.91, 18.49], [-2.78, 8.23, 18.32], [-3.82, 5.19, 19.1], [-1.32, 2.92, 18.9], [3.07, 6.54, 31.3], [2.2, 4.58, 30.67], [0.84, 6.26, 29.88], [2.22, 4.59, 28.37], [0.84, 6.27, 27.59], [3.0, 6.48, 26.8], [0.84, 6.28, 25.3], [3.0, 6.47, 24.52], [2.16, 4.52, 23.73], [3.02, 6.48, 22.28], [2.18, 4.47, 21.38], [0.91, 6.31, 20.93], [-2.99, 2.18, 31.3], [1.7, 8.21, 30.67], [0.33, 9.89, 29.88], [1.71, 8.22, 28.37], [0.34, 9.9, 27.59], [2.5, 10.11, 26.8], [0.32, 9.89, 25.29], [2.49, 10.15, 24.53], [1.64, 8.17, 23.8], [2.48, 10.16, 22.31], [1.69, 8.23, 21.52], [0.47, 9.87, 20.75], [0.04, 4.36, 31.3], [-0.82, 2.41, 30.67], [-2.19, 4.08, 29.88], [-0.81, 2.41, 28.37], [-2.19, 4.09, 27.59], [-0.03, 4.31, 26.8], [-2.17, 4.1, 25.3], [-0.01, 4.34, 24.51], [-0.88, 2.37, 23.79], [0.07, 4.31, 22.28], [-0.84, 2.43, 21.48], [-2.36, 4.02, 21.01], [-0.97, 11.62, 31.3], [-1.83, 9.67, 30.67], [-3.2, 11.34, 29.88], [-1.82, 9.67, 28.37], [-3.19, 11.35, 27.59], [-1.04, 11.57, 26.8], [-3.23, 11.32, 25.29], [-1.09, 11.53, 24.49], [-1.93, 9.58, 23.66], [-1.14, 11.52, 22.22], [-1.88, 9.5, 21.27], [-3.38, 11.08, 20.71], [-3.49, 5.81, 31.3], [-4.36, 3.86, 30.67], [-5.72, 5.54, 29.88], [-4.34, 3.87, 28.37], [-5.72, 5.54, 27.59], [-3.56, 5.76, 26.8], [-5.74, 5.51, 25.28], [-3.56, 5.75, 24.5], [-4.49, 3.81, 23.76], [-3.57, 5.75, 22.28], [-4.59, 3.89, 21.46], [-6.05, 5.54, 20.57], [-0.46, 7.99, 31.3], [-1.33, 6.04, 30.67], [-2.69, 7.71, 29.88], [-1.32, 6.04, 28.37], [-2.69, 7.72, 27.59], [-0.53, 7.94, 26.8], [-2.7, 7.71, 25.29], [-0.55, 7.94, 24.49], [-1.39, 5.98, 23.7], [-0.5, 7.95, 22.24], [-1.32, 5.95, 21.36], [-2.79, 7.54, 20.83], [-4.5, 13.07, 31.3], [-5.37, 11.12, 30.67], [-6.73, 12.8, 29.88], [-5.35, 11.13, 28.37], [-6.73, 12.8, 27.59], [-4.57, 13.02, 26.8], [-6.73, 12.79, 25.3], [-4.59, 13.0, 24.51], [-5.45, 11.04, 23.72], [-4.64, 13.0, 22.26], [-5.49, 11.09, 21.41], [-6.83, 12.92, 20.69], [-7.02, 7.27, 31.3], [-2.34, 13.3, 30.67], [-9.26, 6.99, 29.88], [-2.33, 13.3, 28.37], [-9.25, 6.99, 27.59], [-7.09, 7.21, 26.8], [-9.27, 6.98, 25.29], [-7.12, 7.17, 24.47], [-2.45, 13.2, 23.7], [-7.16, 7.16, 22.21], [-2.52, 13.16, 21.37], [-9.37, 6.99, 20.89], [-4.0, 9.44, 31.3], [-4.86, 7.49, 30.67], [-6.23, 9.17, 29.88], [-4.85, 7.5, 28.37], [-6.22, 9.17, 27.59], [-4.07, 9.39, 26.8], [-6.23, 9.14, 25.28], [-4.08, 9.36, 24.46], [-4.97, 7.4, 23.72], [-4.11, 9.32, 22.2], [-4.95, 7.34, 21.36], [-6.32, 9.04, 20.81], [-10.56, 8.72, 31.3], [-5.87, 14.75, 30.67], [3.87, 8.44, 29.88], [-5.86, 14.76, 28.37], [3.87, 8.44, 27.59], [-10.63, 8.66, 26.8], [3.86, 8.44, 25.3], [0.47, 0.68, 24.53], [-5.94, 14.7, 23.77], [0.48, 0.75, 22.28], [-5.94, 14.75, 21.49], [3.82, 8.49, 20.89], [-7.53, 10.9, 31.3], [-8.39, 8.94, 30.67], [1.34, 2.63, 29.88], [-8.38, 8.95, 28.37], [1.35, 2.64, 27.59], [-7.6, 10.84, 26.8], [1.35, 2.64, 25.3], [-7.6, 10.82, 24.52], [-8.48, 8.89, 23.73], [-7.59, 10.84, 22.26], [-8.5, 8.94, 21.4], [1.24, 2.52, 20.47]], "relaxed_positions_A": [[-6.94, 6.16, 7.1], [-4.17, 9.81, 7.1], [-1.39, 8.89, 7.1], [-9.72, 7.08, 7.1], [-1.39, 10.97, 8.75], [-4.16, 12.99, 8.75], [-5.55, 7.99, 9.37], [-2.78, 7.99, 9.37], [-4.16, 10.42, 9.69], [-6.94, 5.55, 9.69], [-1.39, 9.55, 11.25], [-4.16, 14.4, 11.25], [-5.55, 11.98, 11.62], [-2.78, 11.98, 11.62], [-4.16, 9.0, 12.18], [-6.94, 6.97, 12.18], [-1.39, 10.01, 13.93], [-4.16, 13.94, 13.93], [-1.39, 12.86, 13.93], [-4.16, 11.09, 13.93], [-6.92, 7.0, 15.63], [-4.14, 9.0, 15.63], [-5.58, 12.0, 16.27], [-2.78, 11.91, 16.31], [-4.09, 14.41, 16.69], [-1.2, 9.61, 16.64], [-7.13, 5.65, 18.07], [-4.37, 10.46, 18.19], [5.49, 7.94, 18.79], [-8.3, 8.06, 18.67], [-4.41, 13.03, 19.17], [-1.25, 11.2, 19.17], [4.16, 6.16, 7.1], [-9.72, 9.81, 7.1], [-6.94, 8.89, 7.1], [1.38, 7.08, 7.1], [-6.94, 10.97, 8.75], [1.39, 5.0, 8.75], [-11.1, 7.99, 9.37], [-8.33, 7.99, 9.37], [1.39, 2.44, 9.69], [-6.94, 13.53, 9.69], [-6.94, 9.55, 11.25], [1.39, 6.42, 11.25], [0.0, 3.99, 11.62], [2.78, 3.99, 11.62], [-9.72, 9.0, 12.18], [4.16, 6.97, 12.18], [-6.94, 10.01, 13.93], [1.39, 5.96, 13.93], [-6.94, 12.86, 13.93], [1.39, 3.11, 13.93], [4.15, 6.94, 15.68], [-9.7, 8.94, 15.63], [0.0, 3.96, 16.15], [-8.34, 11.93, 16.21], [1.33, 6.45, 16.59], [-6.88, 9.53, 16.64], [-7.06, 13.52, 18.15], [1.31, 2.34, 18.01], [-0.14, 7.95, 18.92], [2.63, 7.97, 18.57], [1.34, 4.9, 18.87], [-7.18, 10.89, 19.12], [-1.39, 6.16, 7.1], [1.39, 9.81, 7.1], [4.17, 8.89, 7.1], [-4.17, 7.08, 7.1], [-1.39, 2.98, 8.75], [-4.16, 5.0, 8.75], [0.0, 7.99, 9.37], [2.78, 7.99, 9.37], [1.39, 10.42, 9.69], [-1.39, 5.55, 9.69], [-1.39, 1.56, 11.25], [-4.16, 6.42, 11.25], [-5.55, 3.99, 11.62], [-2.78, 3.99, 11.62], [1.39, 9.0, 12.18], [-1.39, 6.97, 12.18], [-1.39, 2.03, 13.93], [-4.16, 5.96, 13.93], [-1.39, 4.88, 13.93], [-4.16, 3.11, 13.93], [-1.37, 7.05, 15.59], [1.43, 9.0, 15.67], [-5.52, 4.1, 16.29], [-2.75, 3.98, 16.22], [-4.06, 6.45, 16.6], [-1.35, 1.47, 16.61], [-1.31, 5.59, 17.95], [1.34, 10.44, 18.16], [-5.48, 7.85, 18.51], [-2.78, 8.28, 18.35], [-3.78, 5.19, 19.15], [-1.34, 2.92, 18.93], [3.09, 6.54, 31.36], [2.22, 4.58, 30.73], [0.86, 6.26, 29.94], [2.23, 4.59, 28.43], [0.86, 6.27, 27.64], [3.02, 6.48, 26.85], [0.83, 6.27, 25.34], [2.99, 6.48, 24.57], [2.16, 4.52, 23.77], [3.01, 6.48, 22.31], [2.18, 4.48, 21.41], [0.86, 6.3, 20.97], [-2.97, 2.18, 31.36], [1.72, 8.21, 30.73], [0.35, 9.89, 29.94], [1.73, 8.22, 28.43], [0.35, 9.9, 27.64], [2.51, 10.11, 26.85], [0.32, 9.9, 25.34], [2.49, 10.16, 24.57], [1.63, 8.18, 23.84], [2.45, 10.16, 22.34], [1.66, 8.22, 21.55], [0.4, 9.86, 20.82], [0.06, 4.36, 31.36], [-0.81, 2.41, 30.73], [-2.17, 4.08, 29.94], [-0.79, 2.41, 28.43], [-2.17, 4.09, 27.64], [-0.01, 4.31, 26.85], [-2.17, 4.1, 25.35], [-0.01, 4.33, 24.56], [-0.88, 2.37, 23.83], [0.05, 4.31, 22.31], [-0.86, 2.42, 21.5], [-2.36, 4.03, 21.05], [-0.95, 11.62, 31.36], [-1.82, 9.67, 30.73], [-3.18, 11.34, 29.94], [-1.8, 9.67, 28.43], [-3.18, 11.35, 27.64], [-1.02, 11.57, 26.85], [-3.23, 11.32, 25.33], [-1.09, 11.54, 24.55], [-1.94, 9.59, 23.72], [-1.15, 11.53, 22.28], [-1.89, 9.52, 21.33], [-3.39, 11.1, 20.76], [-3.48, 5.81, 31.36], [-4.34, 3.86, 30.73], [-5.71, 5.54, 29.94], [-4.33, 3.87, 28.43], [-5.7, 5.54, 27.64], [-3.54, 5.76, 26.85], [-5.75, 5.51, 25.33], [-3.57, 5.76, 24.56], [-4.5, 3.82, 23.8], [-3.57, 5.76, 22.33], [-4.61, 3.91, 21.49], [-6.06, 5.54, 20.58], [-0.45, 7.99, 31.36], [-1.31, 6.04, 30.73], [-2.68, 7.71, 29.94], [-1.3, 6.04, 28.43], [-2.67, 7.72, 27.64], [-0.52, 7.94, 26.85], [-2.71, 7.71, 25.34], [-0.55, 7.94, 24.56], [-1.39, 5.99, 23.79], [-0.52, 7.95, 22.3], [-1.34, 5.96, 21.47], [-2.78, 7.54, 20.86], [-4.48, 13.07, 31.36], [-5.35, 11.12, 30.73], [-6.72, 12.8, 29.94], [-5.34, 11.13, 28.43], [-6.71, 12.8, 27.64], [-4.55, 13.02, 26.85], [-6.74, 12.79, 25.34], [-4.59, 13.01, 24.57], [-5.46, 11.05, 23.77], [-4.65, 13.01, 22.31], [-5.51, 11.1, 21.45], [-6.81, 12.91, 20.77], [-7.01, 7.27, 31.36], [-2.32, 13.3, 30.73], [-9.24, 6.99, 29.94], [-2.31, 13.3, 28.43], [-9.24, 6.99, 27.64], [-7.08, 7.21, 26.85], [-9.26, 6.98, 25.33], [-7.12, 7.17, 24.52], [-2.46, 13.21, 23.75], [-7.15, 7.16, 22.23], [-2.54, 13.15, 21.4], [-9.38, 7.0, 20.92], [-3.98, 9.44, 31.36], [-4.84, 7.49, 30.73], [-6.21, 9.17, 29.94], [-4.83, 7.5, 28.43], [-6.21, 9.17, 27.64], [-4.05, 9.39, 26.85], [-6.24, 9.13, 25.32], [-4.09, 9.36, 24.51], [-4.97, 7.4, 23.75], [-4.12, 9.32, 22.23], [-4.95, 7.33, 21.39], [-6.3, 9.04, 20.82], [-10.54, 8.72, 31.36], [-5.85, 14.75, 30.73], [3.88, 8.44, 29.94], [-5.84, 14.75, 28.43], [3.89, 8.44, 27.64], [-10.61, 8.66, 26.85], [3.85, 8.45, 25.34], [0.48, 0.69, 24.58], [-5.95, 14.71, 23.82], [0.48, 0.75, 22.31], [-5.93, 14.75, 21.53], [3.8, 8.46, 20.91], [-7.51, 10.9, 31.36], [-8.38, 8.94, 30.73], [1.36, 2.63, 29.94], [-8.37, 8.95, 28.43], [1.36, 2.64, 27.64], [-7.58, 10.84, 26.85], [1.35, 2.64, 25.34], [-7.6, 10.82, 24.58], [-8.47, 8.89, 23.78], [-7.6, 10.84, 22.31], [-8.48, 8.95, 21.44], [1.24, 2.53, 20.54]], "largest_force_eV_per_A": 0.047}, "run_times": ["structure search with the learned potential PET-MAD and D3 (228 atoms): 474 s on 16 vCPUs (AMD EPYC).", "r²SCAN+rVV10 relaxation of a slab in our DFT code, 7 runs (96 to 228 atoms): 53 to 1,490 s each on 16 vCPUs (AMD EPYC, Intel Xeon).", "r²SCAN+rVV10 single point of a slab in our DFT code, 7 runs (96 to 228 atoms): 49 to 505 s each on 16 vCPUs (AMD EPYC, Intel Xeon)."]}